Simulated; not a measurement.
{"formula": "CrPt3", "space_group": "Pm-3m", "property": "dilute substitutional solute", "of": {"solute": "Hf"}, "method": {"name": "r²SCAN supercell, relaxed in a fixed cell and corrected for its strain", "program": "dft", "known_error": "In pure non-magnetic metals, plain r²SCAN missed 22 measured heats of solution by 0.13 eV on average and up to 0.5, 32 changes of volume by 0.6 Å³ and up to 3.8, with transition metals' the worst, and 18 bindings with a vacancy by 0.07 eV and up to 0.2, and all three heats at saturation were 0.3 to 0.7 eV too high; no compound was checked; no magnet was checked in this functional."}, "notes": ["One atom of Hf took the place of one of Cr or Pt in an antiferromagnetic supercell of 80 atoms that repeats every 8.7 Å, and the atoms were relaxed in the fixed cell. Each of four unlike sites was calculated.", "The values leave out spin–orbit coupling.", "The remaining notes are on the crystal's structure and ground state.", "A non-collinear magnetic order, of which none was calculated, may be lower.", "r²SCAN can give a metal moments that are too large, or that the real one lacks, and can choose the wrong order."], "caution": "The crystal's structure or ground state is in some doubt; see the notes after the results.", "values": {"replaces": "Cr", "heat_of_solution_from_its_element_eV": -4.28, "chemical_potential_of_the_replaced_atom_for_that_heat_from_its_element_eV": -1.19, "heat_of_solution_at_saturation_eV": 0.16, "change_of_volume_Å3_per_solute_atom": 6.1}, "structure": {"cell": {"a": 3.9}, "sites": [["Cr", "1a", 0, 0, 0], ["Pt", "3c", 0, 0.5, 0.5]], "relaxed_in": "r²SCAN", "starting_structure": "a measured one from the Crystallography Open Database"}, "ground_state": {"method": "r²SCAN", "program": "dft", "energy_above_hull_meV_per_atom": 0, "magnetic_order": "antiferromagnetic", "kind_of_order_is_decided_in_this_method": false}, "notes_on_the_results": {"notes": ["Its heat of solution on Cr is −4.28 eV, counted from hcp Hf (space group P6_3/mmc), so dissolving it gives off heat. That is for the growth of the host that favours the solute most, with a chemical potential, counted from the element at 0 K, of −1.19 eV for Cr, in equilibrium with solid CrPt₅ from Alexandria. The heat would be −2.35 eV on Pt, −2.33 eV on Pt and −2.22 eV on Pt, in the growth that favours each. So those differences needn't be site preferences. The Hf prefers the site of Cr to that of Pt by 1.98 eV where the host is grown poorest in Cr, and the site of Cr to that of Pt by 1.77 eV where it is poorest in Pt. At saturation the heat on Cr is 0.16 eV, with chemical potentials, counted from the elements at 0 K, of −4.31 eV for Hf and −1.06 eV for Cr, in equilibrium with solid Hf₃CrPt₁₂ from Alexandria. That heat depends on how stable solid Hf₃CrPt₁₂ really is, for which only a predicted structure was used. The higher the heat at saturation, the less dissolves.", "With the Hf on Cr, relaxing moves the nearest atoms: 12 Pt by 0.02 Å outwards. The Hf ends 0.04 Å off the site, and as nearest neighbours has 12 Pt at 2.78 Å. By the cell's stress and the host's bulk modulus, each atom of Hf would swell the crystal by 6.1 Å³, or 41% of a mean atom's volume. For the fixed cell's strain, 0.01 eV has been taken off its energy there. The Hf itself has next to no moment. The cell has a net moment of 2.72 μB.", "On Pt the Hf would change the volume by +6.3 Å³, and has 8 Pt at 2.71 to 2.74 Å and 4 Cr at 2.86 Å. On Pt it would change the volume by +6.3 Å³, and has 8 Pt at 2.71 to 2.74 Å and 4 Cr at 2.88 Å. On Pt it would change the volume by +6.5 Å³, and has 8 Pt at 2.73 Å and 4 Cr at 2.87 Å.", "No site between the atoms was calculated. Each cell was relaxed again after the Hf had been pushed 0.3 Å off its place, so that no symmetry could hold it. That gained no more than 0.02 eV. A lower form may still have been missed. Zero-point motion and the entropy of vibrations are left out.", "The remaining notes are on the crystal's structure and ground state.", "Learned potentials relaxed some other structures of this formula and put them higher, and DFT didn't calculate them, so one may still be lower.", "The magnetic order is undecided, since the lowest states are too close to rank with confidence.", "In its magnetic order, a distortion strains the crystal by up to 0.5% and shifts atoms by up to 0.04 Å, which is averaged out in the structure that is given."]}, "run_times": {"this_property": ["Choice of a supercell: 1 s on 16 vCPUs (AMD EPYC).", "r²SCAN single point (16 atoms, 700 k-points, spin-polarised): 3.1 min on 16 vCPUs (AMD EPYC).", "r²SCAN single point, 3 runs (spin-polarised): from 3.5 min (16 atoms, 700 k-points) to 12 min (80 atoms, 140 k-points) on 16 vCPUs (AMD EPYC), summing to 21 min.", "r²SCAN single point, 3 runs (80 atoms, 140 k-points, spin-polarised): 13 to 20 min each on 32 vCPUs (Intel Xeon), summing to 50 min.", "r²SCAN relaxation in a fixed cell, 12 runs (80 atoms, 18 k-points, spin-polarised): from 3.2 min (5 steps) to 12 min (4 steps) on 16 vCPUs, summing to 73 min.", "Together these used 52 vCPU-hours.", "Its runs, timed or not, include those on the perfect crystal, but not any shared ones behind its elements' energies and its competing phases."]}}